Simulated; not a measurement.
{"formula": "Sr4V2O9", "space_group": "P-3c1", "property": "vacancy", "of": {"defect": "O vacancy", "charge": 0}, "method": {"name": "r²SCAN supercell, relaxed in a fixed cell", "program": "dft", "known_error": "In 25 pure metals the vacancy's energy was 0.3 eV from the measured one on average and up to 1.1 eV off, and O's in twelve oxides 0.8 eV and up to 1.9; no alloy or metallic compound was checked, and of magnetic compounds only two oxides, whose O vacancies were 0.3 and 0.9 eV too high."}, "notes": ["Only the neutral defect was calculated, though in a crystal with a gap a charged one may cost less.", "An element's sites are numbered in the order in which the structure lists them.", "The remaining notes are on the crystal's structure and ground state.", "In our tests on thirteen oxides of pentavalent V, the gap in r²SCAN was from 13% narrower than the measured one to 30% wider, and more often wider."], "structure": {"cell": {"a": 5.773, "c": 14.731}, "sites": [["Sr", "4d", "1/3", "2/3", 0.035], ["Sr", "4d", "1/3", "2/3", 0.2995], ["V", "4c", 0, 0, 0.1499], ["O", "6f", 0.243, 0, 0.25], ["O", "12g", 0.0472, 0.2957, 0.9062]], "relaxed_in": "r²SCAN", "starting_structure": "a guess, made by putting other elements into a known structure and scaling its cell"}, "values": {"formation_energy_with_its_atom_put_in_its_element_eV": null, "element_as": null, "change_of_net_moment_muB": null}, "ground_state": {"method": "r²SCAN", "program": "dft", "energy_above_hull_meV_per_atom": 233, "magnetic_order": "none"}, "notes_on_the_results": {"notes": ["Its energy isn't settled. Of the 58 atoms over 5.0 Å away, it moves 44 by more than the 0.5 Å that is allowed. The largest such move is O's 1.68 Å, so the supercell may be too small for it, or the crystal unstable. The crystal itself has a lower form, into which the defect lets it relax. With the atom put back, the supercell of 90 atoms relaxes to 100 meV per atom under the crystal, or 8.99 eV in all. There O has moved furthest, by 1.72 Å, and to within 0.1 Å the space group is P1. In a supercell of 90 atoms that repeats every 10.0 Å, the calculation gave 2.95 eV for the vacancy on O2, against O₂ molecules. The vacancy is set against the supercell relaxed without it, which lies 8.99 eV under the undistorted crystal. The cell's net moment changed by 2.00 μB. A lone vacancy's energy in this crystal may be very different, so nothing here counts as a value. A learned potential (PET-OMat) gave DFT its first guess."]}, "run_times": {"this_property": ["The learned potential PET-OMat, relaxations of a supercell with a vacancy (89 atoms, 2 defect positions): 3.7 min on 16 vCPUs (AMD EPYC).", "r²SCAN relaxation in a fixed cell, 5 runs (2×2×2 k-mesh): from 85 s (90 atoms, 10 steps) to 5.9 min (89 atoms, spin-polarised, 16 steps) on 16 vCPUs (AMD EPYC), summing to 20 min.", "r²SCAN single point, 9 runs: from 59 s (90 atoms, 18 k-points) to 3.0 min (89 atoms, 18 k-points, spin-polarised) on 16 vCPUs (AMD EPYC), summing to 17 min.", "r²SCAN single point, 2 runs (30 atoms): 14 s (24 k-points) and 18 s (54 k-points) on 4 vCPUs (AMD EPYC).", "Together these used 11 vCPU-hours.", "Its runs, timed or not, include those on the perfect crystal, but not any shared ones behind its element's energy."]}}